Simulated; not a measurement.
{"formula": "Cs2KCdF5", "space_group": "Immm", "property": "effective masses", "method": {"name": "r²SCAN without spin–orbit coupling or phonons, as the bare bands' conductivity masses, averaged over each edge's carriers at 300 K", "program": "The DFT code and BoltzTraP2 26.3.1", "known_error": "In our tests against HSE06 with spin–orbit coupling, r²SCAN's mean masses were 8% off for the electrons of 12 semiconductors and 13% off for the holes of nine, which were mostly too light."}, "notes": ["A carrier's mass is the harmonic mean over directions.", "The distance to the next band is the least at one k-point, among the states within 0.1 eV of the edge.", "Values are capped at 50 mₑ. A heavier mass is only rough, and the interpolation's noise can make it far too light.", "Coordinates of k are in the reciprocal axes of the conventional cell.", "The remaining notes are on the crystal's structure and ground state.", "The gap of a halide in r²SCAN is typically 25 to 35% too narrow, by our tests."], "values": {"electron_mass_mₑ": 0.5, "electron_masses_by_direction_mₑ": {"along a": 0.48, "along c": 0.51, "along b": 0.51}, "electron_density_of_states_mass_mₑ": 0.49, "effective_density_of_conduction_states_at_300_K_per_cm3": 8.7e+18, "conduction_bottom_at": "Γ", "distance_to_the_next_conduction_band_eV": 1.2, "hole_mass_mₑ": 2.0, "hole_masses_by_direction_mₑ": {"along a": 0.67, "along b": "over 50", "along c": "over 50"}, "hole_density_of_states_mass_mₑ": 8.1, "effective_density_of_valence_states_at_300_K_per_cm3": 5.8e+20, "valence_top_at": "zone-boundary point k = (0.5, 0.5, 0.5)", "distance_to_the_next_valence_band_eV": 0.1}, "structure": {"cell": {"a": 4.363, "b": 6.397, "c": 13.954}, "sites": [["Cs", "4i", 0, 0, 0.2876], ["K", "2b", 0, 0.5, 0.5], ["Cd", "2d", 0.5, 0, 0.5], ["F", "2c", 0.5, 0.5, 0], ["F", "8l", 0, 0.2529, 0.1137]], "relaxed_in": "r²SCAN", "starting_structure": "a calculated one from the Alexandria database"}, "ground_state": {"method": "r²SCAN", "program": "dft", "energy_above_hull_meV_per_atom": 81, "magnetic_order": "none"}, "notes_on_the_results": {"notes": ["Holes, whose edge lies at the zone-boundary point k = (0.5, 0.5, 0.5): 0.67 mₑ along a, 70 along b and 190 along c, with a harmonic mean of 1.99. Their density-of-states mass, with all bands and valleys, is 8.11 mₑ. At the edge's own wavevector, the next band lies 0.28 eV lower. Among the states within 0.1 eV of the edge, that vertical distance falls to about 0.10 eV."]}, "run_times": {"this_property": ["r²SCAN single point with band energies, 2 runs (9 atoms, 48 k-points): 8 s (bands at 1 k-point) and 13 s (bands at 65 k-points) on 4 vCPUs (Intel Xeon).", "r²SCAN single point with band energies, 4 runs (9 atoms, 48 k-points): from 8 s (bands at 235 k-points) to 13 s (bands at 320 k-points) on 16 vCPUs (Intel Xeon), summing to 42 s.", "BoltzTraP2, band interpolation and Boltzmann transport (9 atoms, 3 bands, 527 irreducible k-points): 4 s on 4 vCPUs (Intel Xeon).", "Together these used 13 vCPU-minutes."]}}